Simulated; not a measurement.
{"material": "amorphous Ge₁₉Te₇₂S₉", "nominal_atomic_percent": {"Ge": 19.0, "S": 9.0, "Te": 72.0}, "how_its_cells_were_made": "A learned potential (a NEP) cooled 6 melts of about 100 atoms (starting temperature 1200 K) at 0.7 K/ps, under 0.3 GPa, and another, PET-MAD, annealed them. VASP, in r²SCAN+rVV10 without spin, then relaxed each glass's atoms and volume at 0 K. The melts were cooled under a load, which was chosen to bring six trial glasses near their measured densities. So fast a quench leaves more disorder than a real glass has, and the composition may really crystallise or unmix.", "cells": 6, "density": {"method": "The volume that VASP's r²SCAN+rVV10 gave after the learned potential's quench.", "known_error": "It was about 4% under the measured density in 32 chalcogenide glasses and films.", "g_per_cm3": 5.16}, "thermal_conductivity": {"method": "Calculated by the harmonic theory of Allen and Feldman, in r²SCAN+rVV10 without spin, by our plane-wave PAW DFT code. That relaxed each cell's atoms again at its volume, to 0.003 eV/Å, and found its force constants by perturbation theory, at 300 eV and Γ. They were interpolated to 4×4×4 wavevectors, with the long-ranged forces of the Born charges. Those forces are left out in cells 1, 3, 4, 5 and 6, where the filled and empty levels at that k-point, which may be a defect's, lie within 0.5 eV, and the levels there are smeared by 0.05 eV. A mode's diffusivity sums its couplings to the others by the heat flux, and we gave that sum's delta function a Gaussian's standard deviation of 0.28 to 0.3 meV, which is four spacings of the lower half of the modes. The modes have Bose–Einstein statistics, and the structure is frozen at every temperature. Anharmonicity, the long free paths of sound waves, any electrons' heat and a film's interfaces are left out.", "known_error": "It usually reads low, and it failed its check on changes. For about 35 chalcogenide glasses and films at room temperature, it gave a median of about 0.75 of the measured value, and 0.6 to 1.15 for eight in ten. Most bulk selenides read about 0.7, as did Ge₂Sb₂Te₅, the best-measured film, while one laboratory's films and two Te-rich glasses mostly read high. It followed the changes among bulk Ge–Ga–Se glasses, but among like tellurides it did worse than assuming none. Other temperatures are unchecked, and many such glasses soften or crystallise below 600 K.", "numerical_tests": "In tests on about ten chalcogenide cells, another k-point moved the value at 300 K by up to 4%, and the recommended 500 eV by about 1% at most. Leaving out the Born charges' forces lowered it by 2 to 6%. VASP's force constants, with our own sum, gave 7% more in one cell. Twice the atoms moved GeSe₂'s by −1 ± 3%.", "at_300_k_w_per_m_k": 0.124, "its_standard_error_over_the_cells": 0.002, "by_cell_at_300_k_w_per_m_k": {"1": 0.129, "2": 0.119, "3": 0.124, "4": 0.116, "5": 0.125, "6": 0.128}, "thermal_diffusivity_at_300_k_mm2_per_s": 0.108, "by_temperature_w_per_m_k": {"100 K": 0.117, "150 K": 0.121, "200 K": 0.122, "250 K": 0.123, "300 K": 0.124, "400 K": 0.124, "500 K": 0.124, "600 K": 0.124}}, "minimum_thermal_conductivity": {"method": "Cahill and Pohl's formula, for comparison, with the speeds of sound from Voigt's averages of VASP's r²SCAN+rVV10 elastic constants. For those a learned potential proposed how the ions follow a strain.", "known_error": "It reads high. For about 35 chalcogenides, the value at 300 K was a median 1.3 times the measured one, and 1.1 to 2.1 for eight in ten. Such cells' Young's moduli average about 14% under the measured ones, so the speeds are probably a little low.", "longitudinal_and_transverse_speeds_km_per_s": [2.1, 1.11], "at_300_k_w_per_m_k": 0.22, "at_high_temperature_w_per_m_k": 0.23}, "thermodynamics": {"method": "Our harmonic sums over the same r²SCAN+rVV10 modes of our DFT code, at constant volume.", "known_error": "They weren't checked against measurements. They leave out anharmonicity, expansion, the glass transition and the configurational entropy.", "heat_capacity_j_per_g_k": {"100 K": 0.178, "150 K": 0.201, "200 K": 0.212, "250 K": 0.218, "300 K": 0.221, "400 K": 0.225, "500 K": 0.227, "600 K": 0.228}, "vibrational_entropy_at_300_k_j_per_k_and_mole_of_atoms": 47.1, "zero_point_energy_mev_per_atom": 21.6}, "vibrations": {"method": "Our sums over the same harmonic r²SCAN+rVV10 modes and Allen–Feldman diffusivities of our DFT code, with the cells pooled. A participation ratio is 1 where all atoms share a mode's energy equally.", "known_error": "They weren't checked against measurements. In four cells of various glasses, VASP's wavenumbers agreed within about 5 cm⁻¹ (root mean square). So small a cell describes the lowest band poorly, and overstates a localised mode's participation ratio.", "columns": ["per cent of the modes", "their mean diffusivity in mm²/s", "per cent of the conductivity at 300 K", "their mean participation ratio at Γ", "per cent of the infrared intensity at Γ, by the Born charges of cell 2"], "by_wavenumber_per_cm": {"0 to 50": [23.6, 0.254, 57.3, 0.42, 7.1], "50 to 100": [31.4, 0.118, 35.3, 0.38, 19.5], "100 to 150": [15.5, 0.031, 4.4, 0.14, 22.2], "150 to 200": [13.9, 0.017, 2.2, 0.12, 11.0], "200 to 250": [9.3, 0.008, 0.6, 0.06, 13.3], "250 to 300": [0.6, 0.0, 0.0, 0.02, 0.0], "300 to 350": [2.3, 0.002, 0.0, 0.03, 13.4], "350 to 400": [3.4, 0.003, 0.1, 0.04, 13.5], "400 to 450": [0.1, 0.0, 0.0, 0.03, 0.0]}}, "run_times": ["r²SCAN+rVV10 relaxation, perturbation theory and Allen–Feldman sums in our DFT code, 5 runs (100 atoms): 2,820 to 3,359 s each on 16 vCPUs (AMD EPYC).", "r²SCAN+rVV10 relaxation, perturbation theory with a field and Allen–Feldman sums in our DFT code (100 atoms): 3,363 s on 16 vCPUs (AMD EPYC)."]}